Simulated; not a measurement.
{"formula": "V5Rh4Ir", "space_group": "P4/mmm", "property": "magnetocrystalline anisotropy and orbital moments", "method": {"name": "r²SCAN with spin–orbit coupling, in the projected form, by second variation, summed by tetrahedra", "program": "dft", "known_error": "On 20 ferromagnetic metals in our tests, given their measured structures and orders, it had the measured easy direction for 16 and the anisotropy constant within a factor of two for 10, but another order can reverse its sign. r²SCAN has no unique form for spins that can tilt. On 60 random magnets with small cells, in the DFT code but with smearing, older PAW data and coarser k-meshes, the spin–orbit part in its multicollinear form, which we trust less, differed from the projected form's by a median of 21%, and had the other sign for 6. In the projected form, second variation came within 10% of self-consistent runs for 56 of the 58 of those that had both."}, "notes": ["With so heavy an element, second variation can be a third off a self-consistent result.", "The anisotropy is for 0 K, and includes the dipolar energy. We haven't tested the orbital moments against measurements."], "caution": "The crystal's structure or ground state is in some doubt; see the notes after the results.", "structure": {"cell": {"a": 2.734, "c": 18.082}, "sites": [["V", "1a", 0, 0, 0], ["V", "2g", 0, 0, 0.1997], ["V", "2g", 0, 0, 0.3998], ["Rh", "2h", 0.5, 0.5, 0.1006], ["Rh", "2h", 0.5, 0.5, 0.2983], ["Ir", "1d", 0.5, 0.5, 0.5]], "relaxed_in": "r²SCAN", "starting_structure": "a calculated one from the Alexandria database"}, "values": {"anisotropy_constant_MJ_per_m3": 0.03, "anisotropy_energy_meV_per_magnetic_atom": 0.013, "easy_axis": "c", "direction_is_clear_of_the_k_point_error": true, "orbital_moments_μB": {"spins along c": {"V2": 0.002, "V3": 0.001, "Rh1": 0.0, "Rh2": 0.0}, "spins along a": {"V2": -0.002, "V3": -0.003, "Rh1": 0.004, "Rh2": 0.003}}}, "ground_state": {"method": "r²SCAN", "program": "dft", "energy_above_hull_meV_per_atom": 51, "magnetic_order": "antiferromagnetic", "kind_of_order_is_decided_in_this_method": false}, "notes_on_the_results": {"notes": ["In the calculated order, spins are parallel out to 6.11 Å, and opposed in all of the V2–V2 pairs at 7.22 Å and in half at 7.73 Å. An element's sites are numbered as they come in the structure. The real crystal's pattern can be another.", "Spin–orbit coupling is added to the collinear state by second variation. In r²SCAN the spin moments within atomic spheres are V2 ±0.84 μB.", "The easy axis is c. Spins at right angles to it, along a, cost 0.0127 meV per magnetic atom more, so K = 0.0302 MJ/m³, to within about 0.0136 from the k-points and how they are summed.", "In meV per magnetic atom, the energy along a less that along c is made of +0.0250 from spin–orbit coupling in second variation with smearing, +0.0039 from removing the smearing and −0.0161 from the dipolar fields between the atoms (without a sample's shape). Half the change in each element's spin–orbit energy is V −0.0019, Rh +0.0154, Ir +0.0095. That splits what two elements cause together equally between them, and would add up to the first part if second order were exact.", "Orbital moments are means over a site's atoms, projected on orthogonalised (Löwdin) atomic orbitals, in second variation, and positive where parallel to the atom's spin.", "The dipolar part is summed over the spin density of the run without spin–orbit coupling. It leaves out each atom's field on itself, taking an atom to be all the points that lie nearest to it. With touching spheres as the atoms, it would be −0.0165 meV per magnetic atom, in place of −0.0161.", "In its projected form, r²SCAN sees the spin density only along the direction that is being tested, so a tilt of the spins away from that direction has no exchange field.", "The finest k-mesh has 2,592 points. The directions' energies are summed on it by tetrahedra, which have no smearing but converge more slowly with the k-mesh. The density, the spin and orbital moments and the elements' shares have a Gaussian smearing of 0.1 eV. The PAW data and the cutoff, of 627 eV, are the defaults of the DFT code.", "The remaining notes are on the crystal's structure and ground state.", "The magnetic order is undecided, since the lowest states are too close to rank with confidence. DFT often gives a metal weak moments that the real one lacks, so this one's may not be real."]}, "run_times": {"this_property": ["r²SCAN single point (10 atoms, 324 k-points, spin-polarised): 4.3 min on 4 vCPUs (Intel Xeon).", "NumPy and SciPy, dipolar sum over the spin density: 13 s on 4 vCPUs (Intel Xeon).", "r²SCAN single point with force-theorem magnetic anisotropy, continued from the converged state, 2 runs (10 atoms, 324 k-points, spin-polarised): 5.5 min and 26 min (2,592-point k-mesh for the non-self-consistent bands) on 4 vCPUs (Intel Xeon).", "Together these used 2.4 vCPU-hours."]}}